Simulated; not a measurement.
{"formula": "Bi2FeO6", "space_group": "P4_2/mnm", "property": "relaxed structure and formation energy", "method": {"name": "r²SCAN+U (U = 2.5 eV on Fe)", "program": "dft", "known_error": "On oxides and halides with a U in our tests, it missed measured formation enthalpies by 0.03 eV per atom and volumes by 1% on average. Its competing phases and elements may have used any of our builds. Put on one zero, their energies agreed within 0.13 meV per atom in nine of ten, but about one magnetic run in fifty ended in another state."}, "notes": ["A learned potential took the relaxation's first steps, and DFT finished it. No distortion of lower symmetry was looked for, except any that an order of spins or orbitals brings, so the crystal may be unstable against one.", "The values with spin–orbit coupling rest on a further run, with no atom moved and the spins started along c. All the others leave it out. In our tests on four compounds of Pb, formation energies lay 0.12 eV per atom below measured enthalpies on average without the coupling, and 0.03 below with it.", "The hull is built from a list of measured and predicted phases of these elements, in the same method. Most of those were relaxed by a learned potential and then loosely by DFT, which in a few left the potential's cell as it was.", "The energies of the metals with a U, and of O₂, F₂ and Cl₂, each have a shift that is fitted to measured formation enthalpies.", "The states at the Fermi level are averaged over about 0.1 eV.", "A label such as O1 counts that element's sites, in the structure's order.", "The formation energy is relative to rhombohedral Bi, Fe's fitted energy and O₂'s fitted energy.", "Our list of phases has no other structure of this formula, so none was compared.", "r²SCAN+U can choose the wrong magnetic order, or give one to a crystal that really has none."], "caution": "Some of these results are doubtful; see the notes after them.", "structure": {"cell": {"a": 4.876, "c": 9.916}, "sites": [["Bi", "4e", 0, 0, 0.3335], ["Fe", "2a", 0, 0, 0], ["O", "4f", 0.2962, 0.2962, 0], ["O", "8j", 0.3122, 0.3122, 0.3415]], "relaxed_in": "r²SCAN+U (U = 2.5 eV on Fe)", "before_relaxation": {"source": "a guess, made by putting other elements into another crystal's structure, and relaxing or resizing it with learned potentials", "space_group": "P4_2/mnm", "cell": {"a": 4.889, "c": 9.872}, "sites": [["Bi", "4e", 0, 0, 0.3338], ["Fe", "2a", 0, 0, 0], ["O", "4f", 0.2925, 0.2925, 0], ["O", "8j", 0.3144, 0.3144, 0.3445]]}}, "values": {"formation_energy_eV_per_atom": -1.208, "energy_above_hull_meV_per_atom": 65, "band_gap_eV": 0.0, "states_at_fermi_level_per_eV_per_atom": 0.2, "unenhanced_sommerfeld_coefficient_mJ_per_K2_per_mol_of_atoms": 0.47, "density_g_per_cm3": 8.03, "volume_Å3_per_atom": 13.1, "magnetic_order": "ferromagnetic", "kind_of_order_is_decided_in_this_method": true, "net_moment_μB_per_formula_unit": 4.48, "formation_energy_with_spin_orbit_eV_per_atom": -1.099, "band_gap_with_spin_orbit_eV": 0.0, "states_at_fermi_level_with_spin_orbit_per_eV_per_atom": 0.2, "dimensions_of_bonding": 3, "is_polar": false, "nearest_neighbours_Å": {"Fe–O": 2.04, "Bi–O": 2.15}, "neighbours": {"Bi": "6 O (2 at 2.15 and 4 at 2.17 Å) [BiO₆ octahedron, angles 73 to 103°]", "Fe": "6 O at 2.04 Å [FeO₆ octahedron, angles 79 to 101°]", "O1": "1 Fe at 2.04 Å and 2 Bi at 2.17 Å", "O2": "1 Fe at 2.04 Å and 2 Bi at 2.15 and 2.17 Å"}, "shortest_distances_of_other_pairs_Å": {"Bi–Bi": 3.3, "Bi–Fe": 3.31}, "lowest_mixture_of_other_formulas": [{"formula": "BiO2", "space_group": "C2/c", "share_of_atoms": 0.667, "formation_energy_eV_per_atom": -1.199, "structure_is_from": "the Materials Project"}, {"formula": "Fe2O3", "space_group": "R-3c", "share_of_atoms": 0.278, "formation_energy_eV_per_atom": -1.703, "structure_is_from": "the Materials Project"}, {"formula": "O2", "share_of_atoms": 0.056}], "energy_above_that_mixture_meV_per_atom": 65}, "notes_on_the_results": {"notes": ["Through its 6 O, Bi shares edges with 1 Bi and 1 Fe, and corners with 4 Bi (Bi–O–Bi 125°) and 4 Fe. Through its 6 O, Fe shares edges with 2 Bi, and corners with 8 Bi.", "The relaxed crystal is itself among the listed phases, one built by analogy with a form of FeSb₂O₆.", "Occupations of the d shells' natural orbitals, out of 1 for each spin, with U = 2.5 eV on Fe: Fe, majority 1.00, 0.99 × 2, 0.98 × 2 and minority 0.27, 0.22, 0.14, 0.09, 0.08.", "The electrons with a U may settle in several states, and this is the lowest that a search found in this cell.", "Its electrons could fill whole bands, but these overlap the next by at least 1.69 eV.", "The crystal comes out as a metal with its U, which suits insulators: a U favours moments, and an order of charges or orbitals that would open a gap can be missed."]}, "run_times": {"relaxation_and_ground_state": ["The learned potential PET-OMat, first guess at the structure, which DFT may not use (18 atoms): 9 s on 4 vCPUs (AMD EPYC).", "r²SCAN+U single point, 7 runs (18 atoms): from 9 s (32 k-points, spin-polarised, light settings) to 19 s (128 k-points, spin-polarised, light settings) on 4 vCPUs (AMD EPYC), summing to 96 s.", "r²SCAN+U single point, 11 runs (spin-polarised): from 8 s (18 atoms, 256 k-points, light settings) to 2.6 min (72 atoms, 216 k-points) on 16 vCPUs, summing to 6.9 min.", "r²SCAN+U search for the lowest filling of the orbitals, 2 runs (18 atoms, 18 k-points, spin-polarised, light settings): 9 to 13 s each on 4 vCPUs (AMD EPYC).", "r²SCAN+U relaxation, 4 runs (spin-polarised): from 17 s (18 atoms, 192 k-points, 5 steps) to 4.0 min (72 atoms, 48 k-points, 7 steps) on 16 vCPUs (AMD EPYC), summing to 6.0 min.", "r²SCAN+U single point with band energies (18 atoms, 864 k-points, bands at 121 k-points, spin-polarised): 38 s on 16 vCPUs (AMD EPYC).", "r²SCAN+U single point with density of states (18 atoms, 72 k-points, 576-point k-mesh for the density of states, spin-polarised): 13 s on 16 vCPUs (AMD EPYC).", "r²SCAN+U+SOC single point with density of states (18 atoms, 72 k-points, 576-point k-mesh for the density of states): 2.4 min on 16 vCPUs (AMD EPYC).", "Together these used 4.4 vCPU-hours."]}}